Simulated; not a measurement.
{"material": "amorphous Ta₅₃La₂₉Pb₁₈ oxide", "family": "optical oxide films and glasses", "design": {"base": "Ta", "second": "Pb", "second_percent": 18, "third": "La", "third_percent": 29, "fourth": null, "fourth_percent": 0}, "nominal_atomic_percent": {"La": 9.86, "O": 65.99, "Pb": 6.12, "Ta": 18.03}, "method": "One cell of this glass, which learned potentials quenched from the melt and DFT then relaxed. One cell's values scatter about the glass's. Springs kept the hot anions from pairing. So fast a quench leaves more disorder than a real glass has, and the composition may really crystallise or unmix. VASP then calculated the cells in r²SCAN+rVV10 at one k-point, without spin. A cell counts as relaxed if no force is over 0.15 eV/Å. A learned potential proposes how the ions follow a strain or a field, and directions in which it slides are pinned. That can leave one cell's modulus a fifth too high. The moduli are Voigt's averages, an upper bound. Neighbours are counted within 1.32 times the cation's usual distance to its three nearest anions, and their means are over the cations. The mean bond length averages each kind of bond's median. The formation energy is from the elements' crystals and molecules, whose runs had their own cutoff and k-meshes, with no correction. The electrons' responses are plain r²SCAN's. The spectrum is of independent electrons on a finer mesh, with the empty bands raised by HSE06's shift. Tauc's line is fitted where α is 30,000 to 200,000 per cm, and no gap is given where it ends well below the cells' lowest transitions. The index is at 633 nm, from ε∞ in a finite field, with that spectrum's dispersion.", "check_against_measurements": {"summary": "Against measurements on dense films and bulk glasses of oxides and oxynitrides, this method's mean error, and its root-mean-square error in a change, were: density 1% low and 5% (45 cases); Young's modulus 18% low and 21% (29 cases); index 1% high and 3% (34 cases); dielectric constant κ 3% low and 37% (76 cases); Tauc gap 13% low and 23% (31 cases, and 1 with no value). Over amorphous materials of all sorts, they were 1% high and 2% for 50 bond lengths, and 1% high and 13% for 53 coordination numbers. No formation energy or thermal conductivity was compared.", "properties": {"density": {"bar": "met", "least_change_taken_as_resolved": "12%"}, "Young's modulus": {"bar": "missed, with an error in a change of 21% (23% among films), against a bar of 11% and 64% for predicting no change", "least_change_taken_as_resolved": "26%"}, "refractive index": {"bar": "missed, with an error in a change of 4.1% among films, against a bar of 3.5% and 19% for predicting no change", "least_change_taken_as_resolved": "7%"}, "dielectric constant κ": {"bar": "missed, with an error in a change of 37% (45% among films), against a bar of 15% and 90% for predicting no change", "least_change_taken_as_resolved": "57%"}, "Tauc gap": {"bar": "missed, with an error in a change of 23%, against a bar of 9% and 39% for predicting no change", "least_change_taken_as_resolved": "26%"}, "mean bond length": {"bar": "missed, with an error in a change of 2.7% among films, against a bar of 2% and 22% for predicting no change", "least_change_taken_as_resolved": "4%"}, "mean coordination number": {"bar": "missed, with an error in a change of 13% (15% among films), against a bar of 10% and 69% for predicting no change", "least_change_taken_as_resolved": "17%"}}}, "doubts": [], "atoms_in_the_cell": {"La": 10, "O": 66, "Pb": 6, "Ta": 18}, "density_g_per_cm3": 7.574, "youngs_modulus_gpa": 78.633, "mean_coordination": 6.088, "mean_bond_length_angstrom": 2.231, "formation_energy_ev_per_atom": -3.092, "static_dielectric_constant": 18.888, "refractive_index": 2.114, "tauc_gap_ev": 4.02, "bulk_modulus_gpa": 68.52, "shear_modulus_gpa": 30.042, "electronic_dielectric_constant": 4.287, "hse06_gap_between_levels_at_gamma_ev": 4.356, "failures": [], "structure_from_the_learned_potential": {"cubic_cell_side_angstrom": 11.54, "positions_angstrom": {"La": [[7.811, 9.724, 0.732], [1.732, 8.73, 11.027], [7.416, 1.093, 10.356], [5.364, 8.326, 5.793], [3.095, 0.853, 0.054], [4.766, 2.764, 8.34], [9.984, 2.725, 1.292], [0.49, 10.807, 2.971], [1.611, 6.523, 6.599], [6.835, 1.339, 2.975]], "O": [[6.071, 3.601, 4.206], [6.108, 3.282, 10.228], [3.216, 10.53, 10.12], [2.688, 11.489, 4.25], [7.74, 0.692, 0.987], [1.855, 1.233, 2.076], [2.831, 10.062, 6.461], [5.369, 6.155, 4.543], [4.943, 8.851, 8.389], [10.839, 1.431, 11.115], [4.551, 1.211, 2.17], [9.957, 9.297, 3.826], [7.43, 7.951, 4.337], [10.235, 10.484, 1.251], [10.717, 6.959, 6.492], [5.573, 4.273, 6.593], [5.565, 10.888, 5.589], [10.206, 5.214, 0.971], [11.268, 11.349, 5.294], [9.158, 8.162, 10.762], [0.563, 4.782, 5.095], [7.909, 5.828, 11.319], [1.996, 1.356, 6.855], [4.041, 6.83, 6.99], [9.061, 10.909, 10.331], [0.7, 3.773, 2.002], [5.036, 0.933, 10.138], [7.568, 3.337, 1.639], [2.706, 2.603, 9.928], [1.17, 7.873, 4.612], [4.177, 1.79, 5.13], [1.164, 10.965, 0.293], [6.096, 10.216, 10.766], [8.059, 5.325, 5.277], [2.876, 5.863, 4.335], [6.81, 11.111, 8.418], [1.733, 8.95, 2.08], [3.886, 8.661, 4.099], [6.653, 1.835, 6.701], [2.964, 4.043, 6.154], [8.296, 3.999, 7.547], [10.392, 1.311, 3.301], [11.447, 9.865, 9.777], [1.211, 6.113, 2.463], [5.515, 5.047, 0.91], [2.176, 7.387, 8.879], [0.276, 4.103, 10.732], [8.677, 3.212, 10.826], [3.874, 7.996, 10.792], [6.353, 7.834, 1.058], [9.943, 5.705, 9.274], [5.433, 6.311, 10.015], [4.328, 0.393, 7.796], [3.688, 6.999, 1.765], [3.485, 5.016, 8.861], [7.775, 9.669, 6.252], [7.19, 10.319, 2.91], [0.049, 6.963, 11.421], [10.981, 2.474, 6.223], [1.014, 4.112, 7.98], [8.545, 2.62, 4.799], [1.492, 2.571, 4.367], [8.274, 0.138, 4.771], [3.47, 3.668, 3.333], [2.35, 5.36, 11.324], [9.142, 0.596, 7.113]], "Pb": [[0.889, 10.834, 7.199], [8.704, 6.417, 7.254], [10.059, 3.307, 8.95], [10.634, 7.042, 4.257], [7.19, 5.94, 3.221], [9.441, 9.392, 8.803]], "Ta": [[4.552, 4.539, 4.943], [4.078, 7.111, 8.897], [7.021, 4.188, 0.047], [1.988, 4.256, 9.701], [4.995, 6.848, 0.385], [1.302, 2.987, 6.296], [7.408, 3.658, 5.917], [7.4, 0.06, 6.723], [1.658, 4.469, 3.602], [10.893, 11.123, 11.183], [3.861, 0.037, 5.978], [2.601, 7.722, 3.224], [0.674, 5.316, 0.739], [3.151, 1.595, 3.386], [8.214, 9.643, 4.322], [4.934, 10.605, 9.369], [9.989, 1.214, 5.128], [9.689, 6.396, 10.951]]}}, "structure_relaxed_by_dft": {"cubic_cell_side_angstrom": 11.505, "positions_angstrom": {"La": [[7.793, 9.696, 0.714], [1.728, 8.702, 11.004], [7.406, 1.103, 10.296], [5.364, 8.305, 5.783], [3.091, 0.858, 0.041], [4.736, 2.761, 8.316], [9.949, 2.708, 1.27], [0.462, 10.785, 2.941], [1.586, 6.538, 6.591], [6.838, 1.347, 2.958]], "O": [[6.065, 3.593, 4.215], [6.079, 3.276, 10.179], [3.194, 10.488, 10.069], [2.665, 11.441, 4.243], [7.752, 0.719, 0.965], [1.848, 1.253, 2.056], [2.83, 9.976, 6.46], [5.362, 6.155, 4.526], [4.946, 8.805, 8.359], [10.806, 1.432, 11.024], [4.554, 1.228, 2.156], [9.934, 9.235, 3.775], [7.422, 7.91, 4.331], [10.194, 10.45, 1.22], [10.646, 6.966, 6.472], [5.575, 4.291, 6.592], [5.562, 10.876, 5.61], [10.149, 5.215, 0.964], [11.224, 11.283, 5.249], [9.103, 8.153, 10.712], [0.564, 4.743, 5.125], [7.87, 5.823, 11.247], [2.019, 1.31, 6.808], [4.014, 6.809, 6.958], [9.039, 10.875, 10.259], [0.643, 3.792, 2.039], [5.035, 0.928, 10.108], [7.568, 3.354, 1.651], [2.69, 2.603, 9.916], [1.15, 7.862, 4.612], [4.195, 1.765, 5.11], [1.155, 10.928, 0.293], [6.072, 10.179, 10.75], [8.067, 5.312, 5.25], [2.865, 5.858, 4.356], [6.802, 11.036, 8.396], [1.718, 8.932, 2.078], [3.886, 8.663, 4.102], [6.65, 1.855, 6.755], [2.973, 4.013, 6.16], [8.305, 4.028, 7.524], [10.335, 1.31, 3.276], [11.436, 9.824, 9.712], [1.228, 6.122, 2.475], [5.487, 5.024, 0.91], [2.143, 7.297, 8.868], [0.272, 4.119, 10.714], [8.637, 3.214, 10.777], [3.87, 7.967, 10.747], [6.357, 7.796, 1.092], [9.927, 5.714, 9.211], [5.441, 6.288, 9.982], [4.318, 0.367, 7.791], [3.689, 6.99, 1.786], [3.507, 4.991, 8.841], [7.763, 9.613, 6.242], [7.172, 10.283, 2.892], [0.026, 6.984, 11.42], [10.953, 2.446, 6.217], [1.013, 4.083, 7.971], [8.516, 2.597, 4.794], [1.514, 2.558, 4.371], [8.233, 0.122, 4.759], [3.457, 3.67, 3.339], [2.339, 5.378, 11.314], [9.119, 0.588, 7.07]], "Pb": [[0.861, 10.735, 7.172], [8.631, 6.429, 7.226], [10.062, 3.3, 8.891], [10.568, 6.987, 4.24], [7.18, 5.904, 3.186], [9.408, 9.348, 8.711]], "Ta": [[4.533, 4.545, 4.946], [4.071, 7.071, 8.878], [7.005, 4.178, 0.034], [1.986, 4.273, 9.69], [4.989, 6.826, 0.4], [1.303, 2.971, 6.294], [7.386, 3.652, 5.912], [7.352, 0.051, 6.693], [1.649, 4.463, 3.607], [10.858, 11.084, 11.109], [3.813, 0.026, 5.974], [2.588, 7.717, 3.236], [0.648, 5.333, 0.764], [3.148, 1.586, 3.382], [8.199, 9.607, 4.303], [4.924, 10.562, 9.33], [9.951, 1.197, 5.125], [9.656, 6.392, 10.896]]}}, "run_times": ["melt and quench on the learned potential PET-MAD-S 1.6 (with VASP's single points, to correct its pressure), 6 runs (100 atoms): 7,825 to 8,417 s each on 4 vCPUs (AMD EPYC).", "r²SCAN+rVV10 relaxation in VASP, 6 runs (100 atoms): 715 to 7,892 s each on 16 vCPUs (AMD EPYC, Intel Xeon).", "r²SCAN response to a field in VASP, 4 runs (100 atoms): 3,081 to 5,934 s each on 16 vCPUs (AMD EPYC, Intel Xeon).", "r²SCAN response to a field in VASP (again, by damped steps, as the Born charges had missed their sum rule), 2 runs (100 atoms): 2,311 to 3,786 s each on 16 vCPUs (AMD EPYC, Intel Xeon).", "r²SCAN+rVV10 force constants in VASP, 4 runs (100 atoms): 893 to 1,730 s each on 16 vCPUs (AMD EPYC, Intel Xeon).", "r²SCAN+rVV10 elastic constants in VASP, 6 runs (100 atoms): 1,178 to 6,202 s each on 16 vCPUs (AMD EPYC, Intel Xeon).", "HSE06 levels in VASP, 4 runs (100 atoms): 517 to 595 s each on 16 vCPUs (AMD EPYC).", "r²SCAN optical spectrum in VASP, 4 runs (100 atoms): 801 to 1,783 s each on 16 vCPUs (AMD EPYC, Intel Xeon).", "r²SCAN response to a field in VASP (again, by damped steps, as the Born charges had missed their sum rule), with no result: 6,379 s on 16 vCPUs (AMD EPYC)."]}